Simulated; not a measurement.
{"formula": "La6ScMg5", "space_group": "Cmmm", "property": "relaxed structure and formation energy", "method": {"name": "r²SCAN", "program": "dft", "known_error": "On alloys and other crystals with few anions or none in our tests, it missed measured formation enthalpies by 0.05 eV per atom and volumes by 1.5% on average. Its competing phases and elements may have used any of our builds. Put on one zero, their energies agreed within 0.13 meV per atom in nine of ten, but about one magnetic run in fifty ended in another state."}, "notes": ["The hull is built from a list of measured and predicted phases of these elements, in the same method. Most of those were relaxed by a learned potential and then loosely by DFT, which in a few left the potential's cell as it was.", "In our tests the cohesive energies of 22 transition metals missed by 0.4 eV per atom on average, and a compound carries its elements' errors in proportion.", "The states at the Fermi level are averaged over about 0.1 eV.", "A label such as La1 counts that element's sites, in the structure's order.", "The formation energy is relative to double hcp La, hcp Sc (ferromagnetic in r²SCAN, unlike the real metal; the moments lower that metal by about 40 meV per Sc atom) and hcp Mg.", "Our list of phases has no other structure of this formula, so none was compared."], "values": {"formation_energy_eV_per_atom": -0.079, "energy_above_hull_meV_per_atom": 28, "cohesive_energy_eV_per_atom": 3.09, "band_gap_eV": 0.0, "states_at_fermi_level_per_eV_per_atom": 1.03, "unenhanced_sommerfeld_coefficient_mJ_per_K2_per_mol_of_atoms": 2.43, "density_g_per_cm3": 4.39, "volume_Å3_per_atom": 31.49, "magnetic_order": "none", "dimensions_of_bonding": 3, "is_polar": false, "nearest_neighbours_Å": {"La–Mg": 3.41, "La–Sc": 3.44}, "neighbours": {"La1": "6 Mg (2 at 3.41, 2 at 3.42 and 2 at 3.44 Å), 2 Sc at 3.47 Å and 6 La (1 at 3.87, 4 at 3.99 and 1 at 4.06 Å)", "La2": "7 Mg at 3.43 to 3.51 Å, 1 Sc at 3.44 Å and 6 La (1 at 3.95, 3 at 3.98 and 2 at 3.99 Å)", "Sc": "8 La (4 at 3.44 and 4 at 3.47 Å) and 6 Mg (4 at 3.93 and 2 at 3.97 Å)", "Mg1": "8 La (4 at 3.42 and 4 at 3.45 Å) and 2 Sc at 3.97 Å", "Mg2": "8 La (2 at 3.41, 4 at 3.44 and 2 at 3.51 Å) and 2 Sc at 3.93 Å", "Mg3": "8 La (2 at 3.43, 2 at 3.44 and 4 at 3.45 Å)"}, "shortest_distances_of_other_pairs_Å": {"Mg–Mg": 3.96}, "lowest_mixture_of_other_formulas": [{"formula": "LaMg", "space_group": "Pm-3m", "share_of_atoms": 0.778, "formation_energy_eV_per_atom": -0.125, "structure_is_from": "the Materials Project"}, {"formula": "La4Mg", "space_group": "I4/mmm", "share_of_atoms": 0.139, "formation_energy_eV_per_atom": -0.065, "structure_is_from": "the Materials Project"}, {"formula": "Sc", "share_of_atoms": 0.083}], "energy_above_that_mixture_meV_per_atom": 28}, "structure": {"cell": {"a": 5.631, "b": 16.918, "c": 7.933}, "sites": [["La", "4k", 0, 0, 0.2558], ["La", "8n", 0, 0.3332, 0.249], ["Sc", "2b", 0.5, 0, 0], ["Mg", "2c", 0.5, 0, 0.5], ["Mg", "4i", 0, 0.1619, 0], ["Mg", "4j", 0, 0.1678, 0.5]], "relaxed_in": "r²SCAN", "before_relaxation": {"source": "a calculated one from the Alexandria database", "space_group": "Cmmm", "cell": {"a": 5.613, "b": 16.855, "c": 7.894}, "sites": [["La", "4k", 0, 0, 0.2537], ["La", "8n", 0, 0.3337, 0.2488], ["Sc", "2b", 0.5, 0, 0], ["Mg", "2c", 0.5, 0, 0.5], ["Mg", "4i", 0, 0.1635, 0], ["Mg", "4j", 0, 0.168, 0.5]]}}, "notes_on_the_results": {"notes": ["DFT reaches this structure both by itself and after a learned potential has taken the relaxation's first steps. No distortion of lower symmetry was looked for, except any that an order of spins or orbitals brings, so the crystal may be unstable against one.", "No lower state came from starting with parallel or opposed spins."]}, "run_times": {"relaxation_and_ground_state": ["The learned potential PET-MAD, first guess at the structure, which DFT may not use (12 atoms): 13 s on 4 vCPUs (AMD EPYC).", "r²SCAN single point, 4 runs (12 atoms): from 16 s (120 k-points, light settings) to 73 s (24 k-points, spin-polarised) on 4 vCPUs (AMD EPYC), summing to 2.7 min.", "r²SCAN single point, 9 runs: from 13 s to 30 s (both of those: 12 atoms, 120 k-points, spin-polarised, light settings) on 16 vCPUs, summing to 3.0 min.", "r²SCAN relaxation, 2 runs (12 atoms): 11 s (48 k-points, 3 steps) and 16 s (120 k-points, 5 steps) on 16 vCPUs (AMD EPYC).", "r²SCAN single point with band energies (12 atoms, 144 k-points, bands at 118 k-points): 21 s on 16 vCPUs (AMD EPYC).", "Together these used 73 vCPU-minutes."]}}